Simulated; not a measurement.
{"formula": "V7O13", "space_group": "P1", "property": "effective masses", "method": {"name": "r²SCAN+U without spin–orbit coupling or phonons, as the bare bands' conductivity masses, averaged over each edge's carriers at 300 K", "program": "The DFT code and BoltzTraP2 26.3.1"}, "notes": ["A carrier's mass is the harmonic mean over directions.", "The distance to the next band is the least at one k-point, among the states within 0.1 eV of the edge.", "A density-of-states mass is that of one band with both spins which would hold as many carriers.", "The moments are held in their order, which a real crystal may have lost at 300 K. Another order, even of nearly the same energy, can halve or double a heavy mass.", "Values are capped at 50 mₑ. A heavier mass is only rough, and the interpolation's noise can make it far too light.", "These masses can depend strongly on the U, and with the same U two codes differed by a quarter in one of our tests. Real carriers in such a crystal may hop as small polarons, which are left out.", "Coordinates of k are in the reciprocal axes of the conventional cell.", "The remaining notes are on the crystal's structure and ground state.", "In our tests on oxides, the gap in r²SCAN with a U missed measured ones by 0.5 eV on average, and was about as often too wide as too narrow.", "r²SCAN+U can choose the wrong magnetic order, or give one to a crystal that really has none."], "caution": "Some of these results are doubtful; see the notes after them.", "structure": {"cell": {"a": 5.478, "b": 6.966, "c": 11.205, "alpha": 96.47, "beta": 89.62, "gamma": 108.21}, "sites": [["V", "1a", 0, 0, 0], ["V", "1a", 0.002, 0.2068, 0.2571], ["V", "1a", 0.1692, 0.2186, 0.5595], ["V", "1a", 0.1795, 0.714, 0.567], ["V", "1a", 0.3723, 0.2443, 0.8452], ["V", "1a", 0.4167, 0.7606, 0.8579], ["V", "1a", 0.5748, 0.4688, 0.4107], ["V", "1a", 0.5726, 0.7701, 0.1524], ["V", "1a", 0.5788, 0.9828, 0.413], ["V", "1a", 0.5852, 0.2721, 0.1446], ["V", "1a", 0.7832, 0.4893, 0.698], ["V", "1a", 0.7799, 0.9886, 0.7028], ["V", "1a", 0.9846, 0.5041, 0.9868], ["V", "1a", 0.9957, 0.7079, 0.2637], ["O", "1a", 0.0252, 0.0848, 0.8432], ["O", "1a", 0.0784, 0.9606, 0.5966], ["O", "1a", 0.1191, 0.7772, 0.9526], ["O", "1a", 0.1626, 0.6625, 0.7159], ["O", "1a", 0.2067, 0.7909, 0.3833], ["O", "1a", 0.2466, 0.6526, 0.1484], ["O", "1a", 0.2763, 0.4805, 0.5009], ["O", "1a", 0.2871, 0.4822, 0.9082], ["O", "1a", 0.3326, 0.3232, 0.2607], ["O", "1a", 0.3713, 0.1808, 0.0259], ["O", "1a", 0.4196, 0.3208, 0.6926], ["O", "1a", 0.4636, 0.1885, 0.456], ["O", "1a", 0.4926, 0.0236, 0.8102], ["O", "1a", 0.5418, 0.8827, 0.5618], ["O", "1a", 0.5953, 0.0419, 0.2297], ["O", "1a", 0.6373, 0.8492, 0.997], ["O", "1a", 0.6633, 0.7301, 0.3232], ["O", "1a", 0.6769, 0.718, 0.7582], ["O", "1a", 0.7381, 0.5585, 0.1108], ["O", "1a", 0.7583, 0.4152, 0.8721], ["O", "1a", 0.8197, 0.5643, 0.5336], ["O", "1a", 0.8424, 0.4202, 0.2946], ["O", "1a", 0.8982, 0.2596, 0.6528], ["O", "1a", 0.9179, 0.2553, 0.0811], ["O", "1a", 0.9311, 0.1242, 0.4112], ["O", "1a", 0.9892, 0.9366, 0.1783]], "relaxed_in": "r²SCAN+U (U = 1 eV on V)", "starting_structure": "a calculated one from the Materials Project"}, "values": {"electron_mass_mₑ": 6.6, "electron_masses_by_direction_mₑ": {"at 6° from b": 2.8, "at 7° from the normal to the bc plane": 12, "normal to the ab plane": "over 50"}, "electron_density_of_states_mass_mₑ": 5.3, "effective_density_of_conduction_states_at_300_K_per_cm3": 3.1e+20, "conduction_bottom_at": "Γ", "distance_to_the_next_conduction_band_of_its_spin_eV": 0.02, "distance_to_the_conduction_bottom_of_the_other_spin_eV": 0.89, "hole_mass_mₑ": 4.9, "hole_masses_by_direction_mₑ": {"at 14° from [1−10]": 2.6, "along [110]": 4.6, "normal to the ab plane": "over 50"}, "hole_density_of_states_mass_mₑ": 3.2, "effective_density_of_valence_states_at_300_K_per_cm3": 1.5e+20, "valence_top_at": "zone-boundary point k = (0.5, −0.5, 0.5)", "distance_to_the_next_valence_band_of_its_spin_eV": 0.06, "distance_to_the_valence_top_of_the_other_spin_eV": 1.93}, "ground_state": {"method": "r²SCAN+U", "program": "dft", "energy_above_hull_meV_per_atom": 4, "magnetic_order": "ferromagnetic"}, "notes_on_the_results": {"notes": ["Electrons, whose edge lies at Γ: 2.81 mₑ at 6° from b, 11.5 at 7° from the normal to the bc plane and 100 normal to the ab plane, with a harmonic mean of 6.63. Their density-of-states mass, that of one band with both spins which would hold as many carriers as all their valleys do, is 5.30 mₑ. At the edge's own wavevector, the next band of its spin lies 0.23 eV higher. Among the states within 0.1 eV of the edge, that vertical distance falls to about 0.02 eV. The other spin's edge lies about 0.89 eV higher.", "Holes, whose edge lies at the zone-boundary point k = (0.5, −0.5, 0.5): 2.61 mₑ at 14° from [1−10], 4.57 along [110] and 71 normal to the ab plane, with a harmonic mean of 4.87. Their density-of-states mass, that of one band with both spins which would hold as many carriers as all their valleys do, is 3.23 mₑ. At the edge's own wavevector, the next band of its spin lies 0.17 eV lower. Among the states within 0.1 eV of the edge, that vertical distance falls to about 0.06 eV. The other spin's edge lies about 1.93 eV lower.", "HSE06 puts the conduction bottom at zone-boundary point k = (0, 0, 0.5), so the electrons' masses may differ from these.", "The gap of these bands, 0.17 eV, is well under HSE06's, 1.18, but HSE06 can overstate the gaps of such compounds, so either may be the nearer.", "The real crystal may be a metal, without these band edges."], "on_the_method": {"known_error": "We have no test on magnets or on bands as narrow as its electrons' and holes', whose masses depend strongly on the functional and the U, and whose real carriers often hop as small polarons."}}, "run_times": {"this_property": ["r²SCAN+U single point with band energies, 6 runs (40 atoms, 105 k-points, spin-polarised): from 1.8 min (bands at 1 k-point) to 8.2 min (bands at 320 k-points) on 16 vCPUs (AMD EPYC), summing to 29 min.", "BoltzTraP2, band interpolation and Boltzmann transport (40 atoms, 14 bands, 424 irreducible k-points): 9 s on 4 vCPUs (AMD EPYC).", "Together these used 7.8 vCPU-hours."]}}